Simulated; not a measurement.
{"formula": "CaAl2Si2O7(OH)2·H2O", "space_group": "Cmcm", "property": "the elastic constants, and the bulk, shear and Young's moduli", "method": {"name": "small strains, starting from the crystal as relaxed in r²SCAN", "program": "our DFT code", "run_in": "r²SCAN", "as_run": ["Our DFT code strained the relaxed crystal, in r²SCAN."], "in_general": "The cell is strained slightly along each independent direction, its atoms are relaxed, and the elastic constants are read from the stresses, in the ground state's own method and magnetic order. The moduli are Hill's means for a dense polycrystal at 0 K. They say how a perfect crystal gives at first, and nothing of when it yields or breaks. Our DFT code, VASP or ABINIT gives the forces and stresses, and our own scripts fit the constants to them. Outside our DFT code they also relax the atoms, and they correct VASP's stress for its cutoff."}, "notes": ["Our DFT code strained the relaxed crystal, in r²SCAN."], "caution": "Some of these results are doubtful; see the notes after them.", "structure": {"cell": {"a": 5.823, "b": 8.824, "c": 13.136}, "sites": [["Ca", "4c", 0, 0.1656, 0.25], ["Al", "8d", 0.25, 0.25, 0], ["H", "8f", 0, 0.0348, 0.5644], ["H", "8f", 0, 0.1645, 0.6882], ["Si", "8f", 0, 0.4826, 0.6327], ["O", "4c", 0, 0.4502, 0.25], ["O", "4c", 0, 0.8962, 0.25], ["O", "8f", 0, 0.1427, 0.552], ["O", "8f", 0, 0.3602, 0.0652], ["O", "16h", 0.2293, 0.3819, 0.6153]], "relaxed_in": "r²SCAN", "starting_structure": "a measured one from the Crystallography Open Database"}, "values": {"bulk_modulus_in_GPa": null, "shear_modulus_in_GPa": null, "Young's_modulus_in_GPa": null}, "notes_on_the_results": {"notes": ["Stiffness: a strain of about 1% moves atoms by up to 0.26 Å, too far for the stresses to be taken as linear in it, so there are no reliable elastic constants. The crystal is very soft along that motion, or unstable. Atoms of the site O2 move furthest, one of them roughly along a, under the strain ε₃ = −1%, ε₆ = +1.5% (x along a and y in the plane of a and b).", "A linear fit to the stresses all the same gives, in GPa, C₁₁ = 238, C₁₂ = 62.5, C₁₃ = 65.2, C₂₂ = 235, C₂₃ = 78.3, C₃₃ = 297, C₄₄ = 61.4, C₅₅ = 64.4, C₆₆ = −32.7 (atoms relaxed under strains of about 1%, x along a and y in the plane of a and b). By those the crystal would be mechanically unstable. These numbers may be far off, and don't count as results."]}, "run_times": {"this_calculation": ["Our DFT code, r²SCAN relaxation in a fixed cell for the elastic constants, 6 runs (38 atoms, 64 k-points): from 18 s (6 steps) to 52 s (8 steps) on 16 vCPUs, summing to 3.7 min."]}}